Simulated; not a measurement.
{"formula": "GeSb4Te4", "space_group": "P-3m1", "property": "surface energy and work function", "of": {"face": "(1 0 -1 0)", "termination": "half a plane of GeTe2, with Sb2Te at 1.24 Å beneath it as cut"}, "method": {"name": "r²SCAN+rVV10 on a slab", "program": "dft", "known_error": "In our r²SCAN tests, work functions were 0.2 eV too low on average and up to 0.7 (37 faces of 16 crystals), and five elements' mean surface energies within 21% of measurement; compounds' are untested."}, "notes": ["The surface stress is rough: in our test on one face of a metal, it went from 0.8 to 1.9 N/m with the mesh and the thickness.", "Layers, chains or molecules can stay where the learned potential left them, with forces under the limit, so the outer atoms' moves are unsure.", "The cut leaves half of one plane on each side, and a face that ends in a whole plane can have very different values.", "The cut breaks 5.3 Sb–Te (3.00 to 3.17 Å), 4.0 Ge–Te (2.98 Å) and 1.3 Sb–Sb (2.91 Å) bonds per nm², besides 5.3 Sb–Te (3.61 Å) contacts, for the two new faces together.", "The slab is bare and stoichiometric. A learned potential (PET-OMat) chose its cut and starting positions, from which r²SCAN+rVV10 relaxed it, with its middle held. A reconstruction may have been missed, and no other thickness was tried.", "The values leave out spin–orbit coupling."], "caution": "The crystal's structure or ground state is in some doubt; see the notes after the results.", "structure": {"cell": {"a": 4.278, "c": 17.508}, "sites": [["Ge", "1a", 0, 0, 0], ["Sb", "2d", "1/3", "2/3", 0.2088], ["Sb", "2d", "1/3", "2/3", 0.5439], ["Te", "2c", 0, 0, 0.306], ["Te", "2d", "1/3", "2/3", 0.9049]], "relaxed_in": "r²SCAN+rVV10", "starting_structure": "a calculated one from the Materials Project", "slab": {"atoms": 54, "thickness_A": 11.1, "surface_cell": {"a": 8.56, "b": 17.51, "gamma": 90.0}}}, "values": {"surface_energy_J_per_m2": 0.5, "work_function_eV": 4.55, "tensile_surface_stress_averaged_over_directions_N_per_m": 0.5, "outer_atoms_move_out_from_slab_middle_A": {"Ge": -0.32, "Te": 0.06}}, "ground_state": {"method": "r²SCAN+rVV10", "program": "dft", "energy_above_hull_meV_per_atom": 23, "magnetic_order": "none"}, "notes_on_the_results": {"notes": ["The remaining notes are on the crystal's structure and ground state.", "The ground state's bands, in r²SCAN+rVV10, touch or overlap only slightly, and that functional can close a real gap."]}, "run_times": {"this_property": ["The learned potential PET-OMat, first guess at the structure, which DFT may not use (9 atoms): 15 s on 4 vCPUs (AMD EPYC).", "The learned potential PET-OMat, screening and relaxations of candidate slabs, 3 runs (at most 112 atoms): from 51 s (1 face) to 3.7 min (14 faces) on 16 vCPUs, summing to 6.7 min.", "r²SCAN+rVV10 relaxation in a fixed cell (9 atoms, 81 k-points, cell with vacuum, 6 steps): 48 s on 4 vCPUs (Intel Xeon Platinum 8488C).", "r²SCAN+rVV10 relaxation in a fixed cell, 2 runs (cell with vacuum): 69 s (27 atoms, 18 k-points, 8 steps) and 2.4 min (54 atoms, 15 k-points, 7 steps) on 16 vCPUs.", "r²SCAN+rVV10 single point, 2 runs (9 atoms): 18 s (169 k-points, cell with vacuum) and 31 s (676 k-points) on 4 vCPUs (Intel Xeon 6975P-C).", "r²SCAN+rVV10 single point, 4 runs: from 60 s (9 atoms, 702 k-points) to 86 s (54 atoms, 28 k-points, cell with vacuum) on 16 vCPUs, summing to 4.7 min.", "r²SCAN+rVV10 single point with band energies (9 atoms, 169 k-points, bands at 16 k-points, cell with vacuum): 16 s on 4 vCPUs (Intel Xeon 6975P-C).", "Together these used 4.1 vCPU-hours.", "These runs were for 3 cuts of its faces together."]}}